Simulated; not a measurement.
{"material": "amorphous SiO₂/largely crystalline HfO₂ with an oxide layer of 75% Ba and 25% V", "family": "dipole layers between amorphous silica and largely crystalline hafnia", "design": {"dopant": "V", "codopant": "Ba", "share": 75}, "added_cations_1e14_per_cm2": {"Ba": 5.44, "V": 1.81}, "method": "Learned potentials made this structure. NEP89 quenched the two films, and PET-MAD relaxed them, and then, with every mass set to 25 u, melted the middle of the stack at 5000 K, held it at 3200 K for 4.5 ps, cooled it to 1400 K in 9 ps and then to 100 K, and relaxed it. r²SCAN at 500 eV (PAW, Γ point, dipole correction) then relaxed it for up to 12 steps, towards 0.12 eV/Å. Atoms tagged 0 stayed where the potentials put them, and those tagged 2 moved as one body. The undoped stacks' and crystalline oxides' values were calculated beforehand in the DFT code, with the same PAW files. A threshold shift is the vacuum step of a blank, which is the same stack with a layer of HfO₂, less this stack's.", "check_against_measurements": "This method missed its check: for six elements, differences between mean shifts were 0.32 V off, where 0.25 was allowed and predicting no change gives 0.44. That supports a large change's direction, and not its size. The other quantities are unchecked. No measured shift was compared for Ba. No measured shift was compared for V.", "limits": "There is no silicon channel, gate metal or fixed charge, and the layer was put at the interface by hand. The potentials have no explicit long-range electrostatics. PET-MAD's energies favour large dipoles more than r²SCAN's do, so it probably exaggerates differences between layers. The slab's free faces can set its gap. The melt's height is fixed by an assumed volume for each oxide, which the added thickness mostly repeats.", "note": "This is one small glass. Its step scatters from glass to glass by 0.6 to 1.2 V, depending on the layer, so only the mean of many is a prediction. A state's shares are as the DFT code divides it among the atoms, and another division would give other shares.", "zero_of_the_shifts": "The blank only adds HfO₂ to HfO₂, which should shift nothing, yet its vacuum step lies 0.26 ± 0.05 V from that of the stack with no layer, for an unknown cause. So the zero of these shifts is unsure by about that much, and those from the blank were mostly more negative than the measured ones.", "threshold_shift_of_all_cells_V": {"mean": -1.229, "standard_error": 0.091, "cells": 128, "mean_from_the_stack_with_no_layer": -0.965}, "r2SCAN": {"vacuum_step_hafnia_less_silica_eV": -0.148, "slab_gap_eV": 2.158, "highest_filled_state_shares": {"Si": 0.0, "O": 0.95, "Hf": 0.05, "Ba": 0.0, "V": 0.0}, "lowest_empty_state_shares": {"Si": 0.0, "O": 0.29, "Hf": 0.04, "Ba": 0.01, "V": 0.67}, "threshold_shift_V": -1.873, "largest_force_left_eV_per_angstrom": 0.808, "dopants": {"Ba": {"effective_coordination_number": 5.97, "oxygen_bond_angstrom": 2.712, "share_of_its_oxygens_on_Si": 0.42, "share_of_its_oxygens_on_Hf": 0.65}, "V": {"effective_coordination_number": 3.83, "oxygen_bond_angstrom": 1.703, "share_of_its_oxygens_on_Si": 0.12, "share_of_its_oxygens_on_Hf": 0.88}}, "Si_O_Si_bridges": 42, "oxygens_on_one_Si": 12, "O_O_bonds": 0}, "structure_from_the_learned_potentials": {"cell_angstrom": [10.5, 10.5, 29.0], "elements": "Si O O Si O O Si O O O O O O O O O O O Si Si O Si O O O O Si Si O O Si O O Si Si O Si O Si Si O O O O Si Si O O O O O O O Si Si O O O Si Si Si O O Si O O O Si O O O Si O Hf Hf O Hf O O O Hf O O Hf O O O O O O Hf Hf Hf O O O O Hf O Hf Hf O O Hf Hf O O Hf O Hf Hf O Hf O Hf O Hf O O O O O Hf O O Hf O O O Hf O O O O O O O O O O O Hf O Hf Ba O O Ba O Ba Ba O O V O Ba V O O Ba O O O", "tags": "1101100101110010011011110110010001000101000001111001001000110110100010101112221221122122211212112222111212211222211211112211221211212112212211121111111111111111111", "positions_angstrom": [[3.757, 8.408, 12.825], [3.581, 6.86, 9.474], [6.627, 9.704, 5.195], [9.695, 2.66, 16.884], [9.098, 4.239, 12.809], [6.718, 4.893, 7.389], [4.509, 2.993, 8.102], [5.88, 2.951, 8.976], [7.6, 8.615, 7.487], [10.371, 8.862, 12.937], [6.115, 8.289, 9.562], [6.324, 10.243, 11.58], [5.556, 5.339, 5.052], [1.045, 4.351, 5.713], [4.215, 10.071, 9.787], [8.348, 3.036, 8.052], [1.243, 9.675, 5.326], [7.738, 4.37, 10.067], [0.686, 7.817, 12.064], [0.204, 8.68, 6.102], [2.254, 7.8, 12.628], [4.803, 0.2, 11.287], [4.412, 8.112, 14.297], [0.576, 7.967, 10.403], [4.457, 6.346, 7.171], [4.716, 1.79, 11.408], [4.988, 7.292, 10.198], [7.862, 9.688, 6.272], [9.864, 2.401, 6.015], [0.23, 4.514, 10.491], [4.021, 10.445, 8.212], [7.293, 3.114, 5.604], [2.915, 6.08, 5.079], [0.563, 3.186, 9.629], [3.371, 5.82, 8.234], [4.822, 3.277, 6.523], [7.117, 3.914, 8.633], [0.181, 1.024, 12.254], [1.555, 5.878, 5.968], [7.367, 5.876, 10.57], [3.652, 4.265, 8.652], [3.831, 10.454, 5.091], [1.917, 5.953, 7.549], [3.85, 1.557, 8.301], [6.113, 4.17, 6.05], [0.611, 1.16, 10.771], [8.166, 6.822, 9.521], [0.073, 6.346, 12.372], [3.763, 9.988, 12.422], [1.891, 1.73, 5.944], [5.171, 9.845, 7.23], [1.752, 2.339, 10.43], [8.015, 0.734, 6.76], [0.844, 2.901, 6.449], [0.036, 4.724, 12.17], [9.223, 9.119, 5.594], [2.683, 10.059, 7.376], [0.941, 3.118, 8.062], [0.033, 9.082, 9.342], [7.666, 8.304, 9.053], [2.395, 0.167, 5.889], [5.76, 5.845, 10.237], [7.536, 6.261, 12.101], [8.362, 2.306, 6.581], [0.844, 10.398, 9.799], [4.749, 7.971, 5.172], [0.517, 7.113, 5.711], [4.431, 6.442, 5.557], [8.884, 9.266, 9.616], [0.293, 8.938, 7.71], [9.917, 2.049, 9.961], [5.069, 9.499, 5.631], [7.22, 5.716, 18.487], [5.416, 2.048, 19.454], [7.644, 7.137, 16.725], [3.684, 9.059, 22.129], [4.802, 7.31, 22.418], [6.167, 0.308, 23.89], [7.328, 8.884, 15.796], [3.683, 5.564, 22.129], [4.799, 0.309, 22.415], [8.078, 2.356, 16.34], [7.321, 3.049, 19.222], [7.465, 9.053, 23.518], [3.684, 2.062, 22.127], [10.154, 7.135, 20.156], [8.935, 5.556, 22.129], [6.211, 2.054, 21.931], [8.609, 0.303, 23.94], [5.496, 10.123, 17.917], [7.376, 5.141, 13.841], [2.216, 9.058, 23.522], [10.213, 5.34, 19.016], [3.36, 3.811, 23.941], [0.699, 9.143, 17.667], [5.002, 3.826, 20.339], [8.609, 3.802, 23.939], [4.799, 3.812, 22.415], [8.614, 7.305, 23.946], [7.462, 2.053, 23.516], [5.328, 9.428, 16.128], [5.374, 3.004, 17.556], [3.13, 8.475, 18.565], [2.214, 2.06, 23.517], [4.533, 6.167, 15.478], [0.918, 3.81, 23.891], [8.936, 9.053, 22.129], [6.138, 9.385, 19.671], [8.43, 6.464, 14.904], [10.053, 7.305, 22.421], [10.049, 3.805, 22.416], [0.965, 9.048, 21.938], [7.464, 5.554, 23.518], [9.894, 0.041, 20.187], [9.712, 8.658, 18.999], [3.366, 7.312, 23.948], [8.835, 1.843, 19.87], [5.259, 7.522, 20.25], [3.385, 2.288, 18.845], [7.762, 8.549, 18.672], [6.212, 9.051, 21.934], [6.172, 7.305, 23.892], [3.282, 4.024, 17.836], [1.421, 4.816, 18.247], [6.168, 3.808, 23.89], [2.214, 5.56, 23.521], [4.712, 0.288, 20.326], [0.961, 2.053, 21.933], [7.207, 0.627, 19.803], [7.081, 3.95, 17.422], [6.212, 5.555, 21.933], [3.396, 4.548, 15.89], [0.962, 5.554, 21.936], [9.792, 3.75, 20.211], [3.167, 9.763, 16.219], [3.36, 0.311, 23.94], [8.934, 2.052, 22.126], [4.338, 5.531, 18.391], [0.922, 7.304, 23.896], [0.918, 0.31, 23.891], [0.274, 2.605, 15.753], [5.706, 5.677, 19.784], [9.304, 4.197, 17.394], [10.05, 0.304, 22.416], [0.879, 0.341, 14.446], [9.54, 6.91, 17.645], [2.579, 7.11, 16.189], [2.115, 0.341, 19.781], [8.355, 0.82, 14.021], [7.816, 8.748, 13.177], [7.775, 1.898, 11.508], [5.363, 5.52, 13.743], [6.543, 5.253, 15.96], [2.344, 8.549, 17.156], [5.884, 0.68, 15.108], [3.668, 3.898, 12.021], [7.235, 1.668, 14.867], [5.491, 7.463, 16.721], [6.858, 3.065, 13.938], [0.702, 5.333, 15.331], [4.695, 7.672, 11.716], [1.308, 4.165, 12.965], [9.858, 1.689, 18.143]]}, "structure_after_r2SCAN": {"cell_angstrom": [10.5, 10.5, 29.0], "elements": "Si O O Si O O Si O O O O O O O O O O O Si Si O Si O O O O Si Si O O Si O O Si Si O Si O Si Si O O O O Si Si O O O O O O O Si Si O O O Si Si Si O O Si O O O Si O O O Si O Hf Hf O Hf O O O Hf O O Hf O O O O O O Hf Hf Hf O O O O Hf O Hf Hf O O Hf Hf O O Hf O Hf Hf O Hf O Hf O Hf O O O O O Hf O O Hf O O O Hf O O O O O O O O O O O Hf O Hf Ba O O Ba O Ba Ba O O V O Ba V O O Ba O O O", "tags": "1101100101110010011011110110010001000101000001111001001000110110100010101112221221122122211212112222111212211222211211112211221211212112212211121111111111111111111", "positions_angstrom": [[3.726, 8.281, 12.704], [3.549, 6.905, 9.422], [6.627, 9.704, 5.195], [9.621, 2.102, 16.605], [8.976, 4.114, 12.634], [6.718, 4.893, 7.389], [4.509, 2.993, 8.102], [5.9, 2.922, 8.948], [7.6, 8.615, 7.487], [10.31, 8.816, 12.748], [6.108, 8.264, 9.494], [6.337, 10.045, 11.452], [5.556, 5.339, 5.052], [1.045, 4.351, 5.713], [4.187, 9.987, 9.746], [8.348, 3.036, 8.052], [1.243, 9.675, 5.326], [7.77, 4.365, 10.035], [0.634, 7.722, 11.938], [0.204, 8.68, 6.102], [2.197, 7.716, 12.525], [4.826, 0.05, 11.224], [4.404, 8.007, 14.143], [0.566, 7.875, 10.287], [4.457, 6.346, 7.171], [4.837, 1.633, 11.329], [4.983, 7.243, 10.104], [7.862, 9.688, 6.272], [9.864, 2.401, 6.015], [0.221, 4.472, 10.428], [4.021, 10.445, 8.212], [7.293, 3.114, 5.604], [2.915, 6.08, 5.079], [0.651, 3.134, 9.647], [3.371, 5.82, 8.234], [4.822, 3.277, 6.523], [7.117, 3.914, 8.633], [0.996, 0.977, 12.39], [1.555, 5.878, 5.968], [7.324, 5.848, 10.504], [3.652, 4.265, 8.652], [3.831, 10.454, 5.091], [1.917, 5.953, 7.549], [3.85, 1.557, 8.301], [6.113, 4.17, 6.05], [0.949, 1.114, 10.829], [8.198, 6.86, 9.58], [-0.089, 6.299, 12.246], [3.763, 9.87, 12.327], [1.891, 1.73, 5.944], [5.171, 9.845, 7.23], [1.953, 2.357, 10.316], [8.015, 0.734, 6.76], [0.844, 2.901, 6.449], [-0.079, 4.675, 12.079], [9.223, 9.119, 5.594], [2.683, 10.059, 7.376], [0.941, 3.118, 8.062], [0.059, 9.083, 9.33], [7.678, 8.319, 9.057], [2.395, 0.167, 5.889], [5.769, 5.813, 10.008], [7.322, 6.133, 12.058], [8.362, 2.306, 6.581], [0.952, 10.335, 9.817], [4.749, 7.971, 5.172], [0.517, 7.113, 5.711], [4.431, 6.442, 5.557], [8.903, 9.308, 9.59], [0.293, 8.938, 7.71], [10.098, 1.946, 10.154], [5.069, 9.499, 5.631], [7.265, 5.046, 18.34], [5.282, 1.201, 18.808], [7.584, 6.716, 16.528], [3.409, 8.303, 21.713], [4.526, 6.555, 22.002], [5.891, -0.448, 23.474], [7.316, 8.505, 15.584], [3.407, 4.809, 21.714], [4.524, -0.446, 22.0], [8.034, 1.884, 15.968], [7.068, 2.386, 18.888], [7.19, 8.298, 23.103], [3.409, 1.306, 21.712], [9.889, 6.426, 19.858], [8.659, 4.801, 21.714], [5.935, 1.298, 21.516], [8.334, -0.452, 23.525], [5.394, 9.872, 17.538], [7.258, 4.89, 13.684], [1.941, 8.302, 23.107], [10.109, 4.631, 18.836], [3.085, 3.056, 23.526], [0.815, 8.5, 17.641], [4.577, 3.16, 19.722], [8.334, 3.046, 23.524], [4.524, 3.057, 22.0], [8.339, 6.55, 23.531], [7.186, 1.297, 23.1], [5.355, 9.022, 15.752], [5.327, 2.374, 17.026], [3.449, 8.088, 18.397], [1.938, 1.304, 23.102], [4.471, 5.582, 15.627], [0.642, 3.054, 23.476], [8.66, 8.298, 21.713], [5.698, 8.614, 19.182], [8.381, 6.161, 14.686], [9.778, 6.55, 22.005], [9.774, 3.049, 22.001], [0.689, 8.293, 21.523], [7.189, 4.799, 23.103], [9.67, -0.643, 19.816], [9.569, 7.992, 18.752], [3.09, 6.556, 23.533], [8.533, 1.08, 19.496], [5.027, 6.705, 19.855], [3.238, 1.486, 18.187], [7.595, 7.942, 18.39], [5.937, 8.296, 21.519], [5.897, 6.55, 23.476], [3.232, 3.356, 17.619], [1.385, 4.188, 18.112], [5.892, 3.053, 23.474], [1.938, 4.805, 23.106], [4.481, -0.396, 19.926], [0.685, 1.298, 21.518], [6.956, -0.11, 19.41], [7.006, 3.386, 17.124], [5.936, 4.8, 21.518], [3.2, 3.965, 15.672], [0.687, 4.798, 21.52], [9.599, 3.007, 19.847], [3.063, 9.312, 16.12], [3.084, -0.444, 23.524], [8.658, 1.297, 21.71], [4.565, 4.88, 17.71], [0.647, 6.549, 23.481], [0.643, -0.446, 23.475], [0.277, 2.108, 15.558], [5.633, 4.908, 19.442], [9.246, 3.624, 17.153], [9.774, -0.452, 22.001], [0.947, -0.178, 14.514], [9.491, 6.41, 17.328], [2.654, 6.638, 16.107], [1.872, -0.09, 19.505], [8.365, 0.645, 13.561], [7.81, 8.528, 13.007], [7.625, 1.74, 11.147], [5.191, 5.196, 13.78], [6.602, 4.856, 15.801], [2.463, 8.077, 17.092], [5.896, 0.227, 14.631], [3.454, 3.17, 12.792], [7.178, 1.331, 14.463], [5.464, 7.152, 16.616], [6.716, 2.771, 13.651], [0.568, 4.964, 15.322], [4.707, 7.55, 11.636], [1.136, 4.152, 12.965], [9.64, 1.022, 17.784]]}, "run_times": ["melt and quench of 2 cells with the learned potential PET-MAD, 64 runs (163 atoms): 2,195 to 5,053 s each on 4 vCPUs (AMD EPYC, Intel Xeon).", "r²SCAN relaxation, 128 runs (163 atoms): 127 to 901 s each on 16 vCPUs (AMD EPYC, Intel Xeon).", "HSE06 single point, 4 runs (163 atoms): 440 to 866 s each on 16 vCPUs (AMD EPYC, Intel Xeon)."]}